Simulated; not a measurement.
{"material": "amorphous SiO₂/largely crystalline HfO₂ with an oxide layer of 75% Pa and 25% Nb", "family": "dipole layers between amorphous silica and largely crystalline hafnia", "design": {"dopant": "Nb", "codopant": "Pa", "share": 75}, "added_cations_1e14_per_cm2": {"Nb": 1.81, "Pa": 5.44}, "method": "Learned potentials made this structure. NEP89 quenched the two films, and PET-MAD relaxed them, and then, with every mass set to 25 u, melted the middle of the stack at 5000 K, held it at 3200 K for 4.5 ps, cooled it to 1400 K in 9 ps and then to 100 K, and relaxed it. r²SCAN at 500 eV (PAW, Γ point, dipole correction) then relaxed it for up to 12 steps, towards 0.12 eV/Å. Atoms tagged 0 stayed where the potentials put them, and those tagged 2 moved as one body. The undoped stacks' and crystalline oxides' values were calculated beforehand in the DFT code, with the same PAW files. A threshold shift is the vacuum step of a blank, which is the same stack with a layer of HfO₂, less this stack's.", "check_against_measurements": "This method missed its check: for six elements, differences between mean shifts were 0.32 V off, where 0.25 was allowed and predicting no change gives 0.44. That supports a large change's direction, and not its size. The other quantities are unchecked. No measured shift was compared for Nb. No measured shift was compared for Pa.", "limits": "There is no silicon channel, gate metal or fixed charge, and the layer was put at the interface by hand. The potentials have no explicit long-range electrostatics. PET-MAD's energies favour large dipoles more than r²SCAN's do, so it probably exaggerates differences between layers. The slab's free faces can set its gap. The melt's height is fixed by an assumed volume for each oxide, which the added thickness mostly repeats.", "note": "This is one small glass. Its step scatters from glass to glass by 0.6 to 1.2 V, depending on the layer, so only the mean of many is a prediction. A state's shares are as the DFT code divides it among the atoms, and another division would give other shares.", "zero_of_the_shifts": "The blank only adds HfO₂ to HfO₂, which should shift nothing, yet its vacuum step lies 0.26 ± 0.05 V from that of the stack with no layer, for an unknown cause. So the zero of these shifts is unsure by about that much, and those from the blank were mostly more negative than the measured ones. This layer's mean shift is negative from the blank and positive from the stack with no layer, so the calculation doesn't show which way it moves a threshold.", "threshold_shift_of_all_cells_V": {"mean": -0.155, "standard_error": 0.06, "cells": 128, "mean_from_the_stack_with_no_layer": 0.11}, "r2SCAN": {"vacuum_step_hafnia_less_silica_eV": -0.868, "slab_gap_eV": 2.375, "highest_filled_state_shares": {"O": 0.95, "Si": 0.0, "Hf": 0.05, "Pa": 0.0, "Nb": 0.0}, "lowest_empty_state_shares": {"O": 0.1, "Si": 0.0, "Hf": 0.01, "Pa": 0.89, "Nb": 0.01}, "threshold_shift_V": -0.993, "largest_force_left_eV_per_angstrom": 0.316, "dopants": {"Nb": {"effective_coordination_number": 3.96, "oxygen_bond_angstrom": 1.856, "share_of_its_oxygens_on_Si": 0.25, "share_of_its_oxygens_on_Hf": 0.62}, "Pa": {"effective_coordination_number": 5.68, "oxygen_bond_angstrom": 2.201, "share_of_its_oxygens_on_Si": 0.3, "share_of_its_oxygens_on_Hf": 0.56}}, "Si_O_Si_bridges": 42, "oxygens_on_one_Si": 13, "O_O_bonds": 0}, "structure_from_the_learned_potentials": {"cell_angstrom": [10.5, 10.5, 30.0], "elements": "O O O O Si O Si O O O O O Si O O Si Si Si O Si Si O O O Si O Si O O Si O O O Si O O O O O Si Si O O Si O O O O O Si Si O O O O O O Si Si O Si O O O Si Si O O Si O O Si O Hf Hf O O O O O O O O O O O O Hf O O Hf Hf O O O Hf Hf O O Hf O Hf Hf O Hf Hf Hf Hf O O Hf O Hf O O O O O O O O O O Hf O O O O Hf Hf Hf Hf O O O O Hf O Hf O O Hf O O O Pa O O O Pa O O O O Nb Pa O O Pa Pa O O O O O O O Nb Pa O O O", "tags": "0100111100100001010001101111000100100000111011001000101111110001101011012121122222111221122212221112111211211122221211112111212221121222222121111111111111111111111111111111", "positions_angstrom": [[7.958, 3.794, 7.766], [6.343, 8.801, 10.131], [5.118, 6.359, 5.466], [9.864, 5.05, 6.215], [2.834, 9.852, 9.602], [0.667, 2.842, 9.814], [3.136, 3.791, 11.548], [5.773, 10.479, 12.069], [9.252, 0.925, 7.917], [0.346, 1.408, 5.784], [4.128, 4.941, 12.161], [6.62, 9.999, 7.779], [1.799, 3.466, 8.728], [5.679, 4.941, 7.554], [5.818, 0.955, 5.606], [10.418, 7.272, 14.756], [1.825, 1.175, 6.461], [4.161, 6.502, 11.671], [1.164, 7.209, 6.672], [4.845, 2.131, 6.157], [5.746, 4.946, 5.922], [6.507, 4.126, 9.806], [6.52, 6.034, 17.502], [1.703, 10.051, 6.467], [0.894, 1.378, 10.505], [2.568, 6.67, 11.245], [6.769, 5.593, 10.553], [5.339, 6.393, 10.527], [5.318, 7.782, 7.795], [0.31, 5.913, 7.246], [3.46, 8.271, 6.12], [3.877, 2.49, 12.263], [8.858, 8.914, 8.946], [5.643, 9.071, 8.728], [2.438, 9.12, 10.974], [2.117, 8.838, 8.546], [7.311, 4.863, 5.457], [4.976, 3.59, 5.405], [1.847, 2.175, 7.749], [2.095, 8.552, 6.947], [9.286, 7.426, 9.526], [9.047, 7.728, 14.009], [7.738, 0.493, 10.172], [9.296, 1.217, 6.287], [7.203, 5.259, 12.075], [2.996, 3.777, 9.875], [4.357, 10.012, 9.046], [9.771, 6.56, 8.272], [7.984, 6.56, 10.023], [6.4, 3.652, 8.238], [5.002, 7.804, 6.195], [8.697, 2.614, 5.711], [0.09, 7.532, 10.514], [8.28, 0.032, 5.738], [10.321, 0.234, 10.112], [4.583, 7.66, 12.712], [1.732, 3.959, 12.349], [8.996, 0.014, 9.232], [6.949, 9.934, 11.133], [0.908, 8.371, 12.807], [6.719, 10.214, 6.142], [3.318, 1.574, 5.884], [5.481, 2.404, 7.667], [0.902, 1.328, 12.121], [8.349, 9.154, 13.664], [8.514, 4.124, 6.269], [2.314, 0.849, 9.868], [6.064, 8.851, 5.517], [7.714, 4.379, 13.321], [4.64, 3.809, 15.155], [1.253, 4.799, 7.979], [1.452, 7.869, 11.365], [6.188, 2.412, 22.771], [8.45, 9.46, 20.475], [7.652, 2.41, 24.164], [9.311, 5.535, 18.396], [2.6, 7.807, 20.61], [0.934, 5.913, 22.774], [0.935, 9.417, 22.771], [0.937, 2.416, 22.781], [8.91, 9.426, 22.573], [3.698, 7.666, 24.53], [9.803, 9.502, 19.024], [7.429, 5.076, 20.246], [9.962, 4.253, 15.966], [6.505, 4.158, 24.593], [3.662, 9.427, 22.575], [4.899, 9.43, 13.564], [1.192, 5.728, 19.616], [3.697, 4.164, 24.541], [5.074, 7.661, 23.064], [7.657, 5.909, 24.163], [5.267, 7.657, 20.904], [1.26, 7.665, 24.583], [8.913, 2.413, 22.582], [5.068, 0.663, 23.063], [6.324, 6.455, 19.483], [6.689, 10.041, 19.929], [6.674, 0.794, 17.161], [10.319, 0.666, 23.066], [4.657, 0.761, 20.924], [6.34, 9.452, 16.556], [9.974, 8.928, 17.127], [6.51, 7.66, 24.589], [3.09, 5.86, 20.432], [4.683, 9.422, 20.089], [7.657, 9.414, 24.16], [3.787, 2.485, 20.367], [10.362, 0.376, 20.962], [1.239, 1.835, 14.861], [2.407, 5.913, 24.16], [6.184, 9.412, 22.774], [2.405, 2.414, 24.168], [8.944, 4.164, 24.537], [10.166, 4.11, 20.962], [1.253, 0.663, 24.592], [4.686, 8.645, 15.544], [2.954, 4.092, 18.877], [8.53, 1.819, 19.468], [2.637, 10.24, 16.295], [8.944, 0.662, 24.538], [8.018, 8.668, 17.017], [0.317, 2.972, 18.274], [1.183, 9.066, 20.058], [6.502, 0.663, 24.589], [9.793, 6.826, 16.26], [3.695, 0.666, 24.537], [1.256, 4.167, 24.595], [10.322, 7.666, 23.061], [10.427, 2.294, 20.172], [9.262, 5.909, 20.414], [10.321, 4.162, 23.069], [7.527, 3.506, 17.212], [8.912, 5.915, 22.577], [8.949, 7.667, 24.53], [3.664, 5.91, 22.577], [2.406, 9.417, 24.158], [3.662, 2.418, 22.582], [5.069, 4.159, 23.068], [5.428, 2.776, 19.012], [6.186, 5.908, 22.778], [8.145, 5.37, 16.554], [0.062, 0.348, 16.859], [4.362, 6.145, 18.956], [3.049, 10.138, 13.504], [1.725, 1.55, 17.108], [0.731, 6.027, 14.176], [3.665, 2.169, 17.19], [6.928, 9.328, 14.477], [0.784, 5.074, 17.655], [9.422, 10.307, 14.056], [6.752, 3.034, 13.348], [8.035, 9.168, 12.077], [7.946, 7.588, 19.982], [5.02, 2.543, 13.803], [4.15, 4.305, 17.213], [0.797, 8.53, 15.402], [4.393, 4.267, 21.023], [1.068, 10.375, 13.753], [0.641, 3.876, 14.158], [7.512, 5.179, 14.708], [1.132, 8.108, 18.142], [2.887, 6.262, 16.827], [5.095, 0.932, 14.574], [1.924, 1.905, 19.99], [9.245, 3.876, 13.183], [5.1, 8.828, 18.128], [7.081, 2.162, 18.35], [3.078, 8.384, 17.039], [2.843, 9.891, 19.093], [2.029, 3.926, 16.253], [10.262, 7.75, 20.963]]}, "structure_after_r2SCAN": {"cell_angstrom": [10.5, 10.5, 30.0], "elements": "O O O O Si O Si O O O O O Si O O Si Si Si O Si Si O O O Si O Si O O Si O O O Si O O O O O Si Si O O Si O O O O O Si Si O O O O O O Si Si O Si O O O Si Si O O Si O O Si O Hf Hf O O O O O O O O O O O O Hf O O Hf Hf O O O Hf Hf O O Hf O Hf Hf O Hf Hf Hf Hf O O Hf O Hf O O O O O O O O O O Hf O O O O Hf Hf Hf Hf O O O O Hf O Hf O O Hf O O O Pa O O O Pa O O O O Nb Pa O O Pa Pa O O O O O O O Nb Pa O O O", "tags": "0100111100100001010001101111000100100000111011001000101111110001101011012121122222111221122212221112111211211122221211112111212221121222222121111111111111111111111111111111", "positions_angstrom": [[7.958, 3.794, 7.766], [6.329, 8.806, 10.132], [5.118, 6.359, 5.466], [9.864, 5.05, 6.215], [2.829, 9.842, 9.614], [0.686, 2.839, 9.828], [3.273, 3.673, 11.444], [5.878, 10.502, 12.08], [9.252, 0.925, 7.917], [0.346, 1.408, 5.784], [4.194, 4.884, 12.017], [6.62, 9.999, 7.779], [1.799, 3.466, 8.728], [5.679, 4.941, 7.554], [5.818, 0.955, 5.606], [10.757, 7.278, 14.35], [1.825, 1.175, 6.461], [4.173, 6.424, 11.504], [1.164, 7.209, 6.672], [4.845, 2.131, 6.157], [5.746, 4.946, 5.922], [6.505, 4.085, 9.799], [6.414, 6.009, 17.16], [1.703, 10.051, 6.467], [0.9, 1.37, 10.513], [2.6, 6.622, 11.037], [6.757, 5.582, 10.468], [5.33, 6.38, 10.352], [5.318, 7.782, 7.795], [0.31, 5.913, 7.246], [3.46, 8.271, 6.12], [4.058, 2.37, 12.1], [8.858, 8.914, 8.946], [5.643, 9.071, 8.728], [2.351, 9.117, 10.99], [2.117, 8.838, 8.546], [7.311, 4.863, 5.457], [4.976, 3.59, 5.405], [1.847, 2.175, 7.749], [2.095, 8.552, 6.947], [9.271, 7.426, 9.514], [9.235, 7.55, 13.749], [7.748, 0.517, 10.131], [9.296, 1.217, 6.287], [7.136, 5.253, 11.994], [3.067, 3.721, 9.786], [4.357, 10.012, 9.046], [9.771, 6.56, 8.272], [7.972, 6.555, 9.977], [6.4, 3.652, 8.238], [5.002, 7.804, 6.195], [8.697, 2.614, 5.711], [0.066, 7.52, 10.52], [8.28, 0.032, 5.738], [10.34, 0.229, 10.09], [4.574, 7.554, 12.58], [1.867, 3.822, 12.23], [9.011, 0.014, 9.22], [7.002, 9.933, 11.086], [1.04, 8.076, 12.854], [6.719, 10.214, 6.142], [3.318, 1.574, 5.884], [5.481, 2.404, 7.667], [0.883, 1.279, 12.134], [8.5, 8.965, 13.45], [8.514, 4.124, 6.269], [2.329, 0.842, 9.891], [6.064, 8.851, 5.517], [7.757, 4.327, 13.146], [4.713, 3.49, 14.854], [1.253, 4.799, 7.979], [1.47, 7.772, 11.307], [6.118, 2.611, 22.449], [8.655, 9.623, 20.125], [7.583, 2.608, 23.842], [9.356, 5.649, 18.089], [2.329, 7.787, 20.656], [0.865, 6.111, 22.452], [0.866, 9.615, 22.449], [0.868, 2.614, 22.459], [8.841, 9.624, 22.251], [3.629, 7.865, 24.208], [10.026, 9.668, 18.676], [7.318, 5.344, 19.902], [10.024, 4.296, 15.696], [6.435, 4.356, 24.271], [3.592, 9.625, 22.252], [4.973, 9.266, 13.469], [1.226, 5.766, 19.29], [3.628, 4.363, 24.219], [5.005, 7.859, 22.742], [7.588, 6.108, 23.841], [5.251, 7.864, 20.597], [1.19, 7.864, 24.261], [8.844, 2.612, 22.26], [4.999, 0.861, 22.741], [6.263, 6.734, 19.083], [6.944, 10.415, 19.666], [6.951, 0.913, 16.931], [10.249, 0.864, 22.744], [4.729, 1.018, 20.599], [6.533, 9.623, 16.23], [10.18, 8.922, 16.827], [6.441, 7.859, 24.267], [3.058, 6.046, 20.135], [5.049, 9.708, 19.835], [7.588, 9.612, 23.838], [3.869, 2.689, 19.939], [10.351, 0.575, 20.649], [1.515, 1.828, 14.696], [2.338, 6.111, 23.838], [6.115, 9.61, 22.452], [2.336, 2.612, 23.846], [8.875, 4.363, 24.215], [10.115, 4.319, 20.647], [1.184, 0.861, 24.27], [4.834, 8.598, 15.427], [3.103, 4.321, 18.503], [8.692, 2.122, 19.167], [2.814, 10.203, 16.321], [8.875, 0.86, 24.216], [8.189, 8.748, 16.671], [0.444, 3.139, 18.0], [1.318, 9.184, 19.864], [6.432, 0.861, 24.267], [10.042, 6.847, 15.975], [3.626, 0.864, 24.215], [1.187, 4.365, 24.273], [10.253, 7.864, 22.739], [10.522, 2.515, 19.906], [9.159, 6.086, 20.091], [10.252, 4.36, 22.747], [7.652, 3.634, 16.905], [8.842, 6.114, 22.255], [8.88, 7.865, 24.208], [3.595, 6.109, 22.255], [2.336, 9.616, 23.836], [3.592, 2.616, 22.26], [5.0, 4.357, 22.746], [5.56, 3.013, 18.695], [6.116, 6.107, 22.456], [8.201, 5.502, 16.298], [0.253, 0.322, 16.367], [4.165, 6.711, 18.586], [3.18, 10.113, 13.438], [1.856, 1.592, 16.96], [0.997, 5.864, 14.083], [3.761, 2.22, 17.168], [7.061, 9.091, 14.218], [0.854, 5.224, 17.321], [9.56, 10.138, 13.857], [6.921, 2.891, 13.193], [8.151, 9.09, 11.875], [7.908, 7.813, 19.487], [5.245, 2.213, 13.612], [4.212, 4.418, 16.796], [1.04, 8.516, 15.187], [4.388, 4.484, 20.661], [1.204, 10.362, 13.767], [0.68, 3.779, 13.957], [7.522, 5.136, 14.513], [1.333, 8.123, 17.936], [3.013, 6.197, 16.38], [5.412, 0.673, 14.603], [2.024, 1.932, 19.537], [9.313, 3.929, 12.938], [5.45, 8.981, 17.911], [7.212, 2.335, 18.088], [3.366, 8.338, 17.044], [3.116, 9.733, 18.998], [2.122, 3.858, 16.041], [10.147, 7.948, 20.628]]}, "run_times": ["melt and quench of 2 cells with the learned potential PET-MAD, 64 runs (172 atoms): 2,257 to 5,533 s each on 4 vCPUs (AMD EPYC, Intel Xeon).", "r²SCAN relaxation, 128 runs (172 atoms): 308 to 2,374 s each on 16 vCPUs (AMD EPYC, Intel Xeon).", "HSE06 single point, 4 runs (172 atoms): 555 to 691 s each on 16 vCPUs (AMD EPYC)."]}